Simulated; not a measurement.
{"formula": "AgGaSiO4", "space_group": "I-4", "property": "Bader charges", "method": {"name": "r²SCAN, with Bader's analysis of the density", "program": "our DFT code", "known_error": "In our tests on over 100 crystals, our DFT code's and VASP's mean charges of an element differed by 0.01 e in the median, and by about 0.3 e at most, in perchlorates, where our DFT code's match a calculation with all the electrons."}, "notes": ["A Bader charge is not an oxidation state: in a salt it's usually smaller, and in an alloy it also counts how the atoms share the space.", "Our own script averages the atoms' charges, and gives any maximum of the density on a bond between two like atoms of a non-metal or metalloid to those atoms.", "The remaining notes are on the crystal's structure and ground state.", "r²SCAN puts Cu's and Ag's filled d levels too high, so such a compound's gap is typically 0.8 to 1.5 eV too narrow, and can close."], "values": {"mean_charges_e": {"Ag": 0.69, "Ga": 2.02, "Si": 3.32, "O": -1.51}, "mean_basin_volumes_Å3": {"Ag": 20.6, "Ga": 8.8, "Si": 2.7, "O": 16.0}}, "structure": {"cell": {"a": 5.064, "c": 7.623}, "sites": [["Ag", "2a", 0, 0, 0], ["Ga", "2b", 0, 0, 0.5], ["Si", "2c", 0, 0.5, 0.25], ["O", "8g", 0.1366, 0.2705, 0.369]], "relaxed_in": "r²SCAN", "starting_structure": "a calculated one from the Alexandria database"}, "ground_state": {"method": "r²SCAN", "program": "our DFT code", "energy_above_hull_meV_per_atom": 48, "magnetic_order": "none"}, "run_times": {"this_property": ["Our DFT code, r²SCAN single point with Bader charges (7 atoms, 432 k-points): 14 s on 4 vCPUs (AMD EPYC)."]}}